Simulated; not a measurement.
{"formula": "K2TlLaI6", "space_group": "R3", "property": "electric field gradients and quadrupole couplings", "method": {"name": "r²SCAN+rVV10", "program": "dft", "known_error": "In our tests on 74 crystals, 83 quadrupole couplings of various elements lay typically 10% from the measured ones, and within 25% four times in five, though small ones can be far off."}, "notes": ["The gradients are for atoms at rest. Vzz is the tensor's principal value of largest size. A coupling is the size of eQVzz/h, for the isotope's tabulated quadrupole moment Q (Stone, IAEA, INDC(NDS)-0833, 2021). A site's number counts its element's sites in the structure's order.", "Spin–orbit coupling is left out, which can move the gradients at and beside Tl and I. In our tests it moved some heavy elements' by next to nothing, and Bi's in Bi₂Se₃ by over half.", "We haven't compared a gradient at Tl with measurement, so the known error doesn't cover it.", "The remaining notes are on the crystal's structure and ground state.", "Without spin–orbit coupling, the gap in r²SCAN+rVV10 of a halide of Tl or Pb is typically about 10% too narrow.", "With spin–orbit coupling a gap in r²SCAN+rVV10 is usually too narrow, so it needn't be nearer the real one than the gap without."], "structure": {"cell": {"a": 8.652, "c": 22.034}, "sites": [["K", "3a", 0, 0, 0], ["K", "3a", 0, 0, 0.4852], ["Tl", "3a", 0, 0, 0.2008], ["La", "3a", 0, 0, 0.6908], ["I", "9b", 0.0062, 0.3829, 0.4352], ["I", "9b", 0.0476, 0.6733, 0.2682]], "relaxed_in": "r²SCAN+rVV10", "starting_structure": "a calculated one from the Alexandria database"}, "values": {"sites": {"K1": {"Vzz_1e21_V_per_m2": 0.5, "asymmetry": 0.0, "isotope": "39K", "quadrupole_coupling_size_MHz": 0.722, "highest_NQR_line_MHz": 0.361}, "K2": {"Vzz_1e21_V_per_m2": 0.54, "asymmetry": 0.0, "isotope": "39K", "quadrupole_coupling_size_MHz": 0.792, "highest_NQR_line_MHz": 0.396}, "Tl": {"Vzz_1e21_V_per_m2": 3.13, "asymmetry": 0.0}, "La": {"Vzz_1e21_V_per_m2": -0.168, "asymmetry": 0.0, "isotope": "139La", "quadrupole_coupling_size_MHz": 0.837, "highest_NQR_line_MHz": 0.179}, "I1": {"Vzz_1e21_V_per_m2": 11.4, "asymmetry": 0.47, "Vzz_axis": "towards a neighbouring La", "isotope": "127I", "quadrupole_coupling_size_MHz": 190, "highest_NQR_line_MHz": 54.9}, "I2": {"Vzz_1e21_V_per_m2": 11.4, "asymmetry": 0.25, "Vzz_axis": "at 18° to its shortest bond (to La)", "isotope": "127I", "quadrupole_coupling_size_MHz": 189, "highest_NQR_line_MHz": 56.1}}}, "ground_state": {"method": "r²SCAN+rVV10", "program": "dft", "energy_above_hull_meV_per_atom": 66, "magnetic_order": "none"}, "notes_on_the_results": {"notes": ["By Löwdin's projections, I1's p orbital along the axis of Vzz holds 1.72 electrons, and the two across it 1.87 each on average; I2's p orbital along the axis of Vzz holds 1.72 electrons, and the two across it 1.87 each on average. These counts move charge from anions to cations, so they compare only between sites with like neighbours, and to about 0.03 electron. In our tests an imbalance of under 0.2 electron followed the gradient poorly."]}, "run_times": {"this_property": ["r²SCAN+rVV10 single point with electric field gradients (10 atoms, 98 k-points): 71 s on 4 vCPUs (Intel Xeon).", "r²SCAN+rVV10 single point (10 atoms, 98 k-points): 91 s on 4 vCPUs (Intel Xeon).", "Together these used 11 vCPU-minutes."]}}